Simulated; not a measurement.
{"formula": "Pd3Ag2", "space_group": "R-3m", "property": "Bader charges", "method": {"name": "r²SCAN, with Bader's analysis of the density", "program": "our DFT code", "known_error": "In our tests on over 100 crystals, our DFT code's and VASP's mean charges of an element differed by 0.01 e in the median, and by about 0.3 e at most, in perchlorates, where our DFT code's match a calculation with all the electrons."}, "notes": ["Sites are numbered by element in the order of the structure's list, and are given only where an element's atoms differ by 0.05 e or more.", "A Bader charge is not an oxidation state: in a salt it's usually smaller, and in an alloy it also counts how the atoms share the space.", "Our own script averages the atoms' charges, and gives any maximum of the density on a bond between two like atoms of a non-metal or metalloid to those atoms.", "Electrons between the atoms, as in an electride, count as an atom's unless the density has a maximum there."], "caution": "The crystal's structure or ground state is in some doubt; see the notes after the results.", "values": {"mean_charges_e": {"Pd": -0.05, "Ag": 0.07}, "charges_of_unlike_sites_e": {"Pd1": 0.0, "Pd2": -0.07}, "mean_basin_volumes_Å3": {"Pd": 15.7, "Ag": 15.9}}, "structure": {"cell": {"a": 2.809, "c": 34.609}, "sites": [["Pd", "3a", 0, 0, 0], ["Pd", "6c", 0, 0, 0.3984], ["Ag", "6c", 0, 0, 0.2015]], "relaxed_in": "r²SCAN", "starting_structure": "a calculated one from the Alexandria database"}, "ground_state": {"method": "r²SCAN", "program": "our DFT code", "energy_above_hull_meV_per_atom": 37, "magnetic_order": "ferromagnetic", "kind_of_order_is_decided_in_this_method": false}, "notes_on_the_results": {"notes": ["The remaining notes are on the crystal's structure and ground state.", "The magnetic order is undecided, since the lowest states are too close to rank with confidence. DFT often gives a metal weak moments that the real one lacks, so this one's may not be real."]}, "run_times": {"this_property": ["Our DFT code, r²SCAN single point with Bader charges (5 atoms, 1,352 k-points, spin-polarised): 69 s on 4 vCPUs (AMD EPYC)."]}}